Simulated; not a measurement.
{"formula": "Y3SeO7", "space_group": "C222_1", "property": "surface energy and work function", "of": {"face": "(1 0 1)", "termination": "Y (out of Y2Se), with YSe (out of Y2Se) at 0.13 Å, Y at 0.24 Å, O at 0.82 Å, O at 1.01 Å and O at 1.15 Å beneath it as cut"}, "method": {"name": "r²SCAN on a slab", "program": "dft", "known_error": "In our r²SCAN tests, work functions were 0.2 eV too low on average and up to 0.7 (37 faces of 16 crystals), and five elements' mean surface energies within 21% of measurement; compounds' are untested."}, "notes": ["The surface stress is rough: in our test on one face of a metal, it went from 0.8 to 1.9 N/m with the mesh and the thickness.", "The cut isn't flat, but goes round some atoms.", "The cut breaks 20.2 Y–O (2.20 to 2.97 Å) and 5.5 Se–O (1.93 to 2.06 Å) bonds per nm², for the two new faces together.", "The slab is bare and stoichiometric. A learned potential (PET-OMat) chose its cut and starting positions, from which r²SCAN relaxed it, with its middle held. A reconstruction may have been missed, and no other thickness was tried."], "caution": "Some of these results are doubtful; see the notes after them.", "values": {"surface_energy_J_per_m2": 1.33, "work_function_eV": null, "tensile_surface_stress_averaged_over_directions_N_per_m": 0.7, "outer_atoms_move_out_from_slab_middle_A": {"Y": -0.61}}, "structure": {"cell": {"a": 7.458, "b": 10.37, "c": 7.379}, "sites": [["Y", "4a", 0.0365, 0, 0], ["Y", "8c", 0.235, 0.2668, 0.7547], ["Se", "4a", 0.5087, 0, 0], ["O", "4b", 0, 0.1301, 0.25], ["O", "4b", 0, 0.5545, 0.25], ["O", "4b", 0, 0.8608, 0.25], ["O", "8c", 0.1772, 0.3777, 0.0316], ["O", "8c", 0.2027, 0.3735, 0.4788]], "relaxed_in": "r²SCAN", "starting_structure": "a calculated one from the Alexandria database", "slab": {"atoms": 88, "thickness_A": 10.5, "surface_cell": {"a": 10.37, "b": 10.49, "gamma": 90.0}}}, "ground_state": {"method": "r²SCAN", "program": "dft", "energy_above_hull_meV_per_atom": 118, "magnetic_order": "none"}, "notes_on_the_results": {"notes": ["The crystal has next to no gap, but the slab has one of 0.80 eV, and its Fermi level is taken at the middle of that. So its levels are unreliable, and aren't given as values.", "By its gap, even the slab's middle seems to have lost the crystal's carriers. So the surface energy and stress may depend on the slab's thickness, and needn't be a thick crystal's.", "Relaxing forms new Y–O bonds of 2.05 Å in place of severed ones.", "It moves Y atoms by up to 1.9 Å, so the values are of a face that has rearranged, and may no longer end as it was cut.", "Relaxed in a learned potential, the crystal itself gains a little by distorting, which may have lowered this surface energy by up to 0.11 J/m².", "The remaining notes are on the crystal's structure and ground state.", "The ground state's Fermi level lies about 0.7 eV above a gap of about 0.9 eV, with 2 electrons between them for every 22 atoms, and about 1.1 eV below a gap of about 1.9 eV, with 2 holes between them for every 22 atoms."]}, "run_times": {"this_property": ["The learned potential PET-OMat, first guess at the structure, which DFT may not use (22 atoms): 10 s on 4 vCPUs (AMD EPYC).", "The learned potential PET-OMat, screening and relaxations of candidate slabs, 4 runs: from 3.3 min (at most 112 atoms, 1 face) to 12 min (at most 112 atoms, 13 faces) on 16 vCPUs (AMD EPYC), summing to 22 min.", "r²SCAN relaxation in a fixed cell, 3 runs (88 atoms, 16 k-points, cell with vacuum): from 3.4 min (10 steps) to 11 min (14 steps) on 16 vCPUs (Intel Xeon), summing to 22 min.", "r²SCAN single point, 5 runs: from 1.8 min (22 atoms, 720 k-points) to 5.6 min (88 atoms, 36 k-points, cell with vacuum) on 16 vCPUs (Intel Xeon), summing to 19 min.", "r²SCAN single point with band energies, 3 runs (88 atoms, 36 k-points, cell with vacuum): from 2.2 min (bands at 14 k-points) to 5.5 min (bands at 12 k-points) on 16 vCPUs, summing to 10 min.", "Together these used 20 vCPU-hours.", "These runs were for 3 cuts of its faces together."]}}